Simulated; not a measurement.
{"formula": "Y6Ag5Al", "space_group": "Cmmm", "property": "relaxed structure and formation energy", "method": {"name": "r²SCAN", "program": "dft", "known_error": "On alloys and other crystals with few anions or none in our tests, it missed measured formation enthalpies by 0.05 eV per atom and volumes by 1.5% on average. Its competing phases and elements may have used any of our builds. Put on one zero, their energies agreed within 0.13 meV per atom in nine of ten, but about one magnetic run in fifty ended in another state."}, "notes": ["A learned potential took the relaxation's first steps, and DFT finished it. No distortion of lower symmetry was looked for, except any that an order of spins or orbitals brings, so the crystal may be unstable against one.", "The hull is built from a list of measured and predicted phases of these elements, in the same method. Most of those were relaxed by a learned potential and then loosely by DFT, which in a few left the potential's cell as it was.", "In our tests the cohesive energies of 22 transition metals missed by 0.4 eV per atom on average, and a compound carries its elements' errors in proportion.", "The states at the Fermi level are averaged over about 0.1 eV.", "A label such as Y1 counts that element's sites, in the structure's order.", "The formation energy is relative to hcp Y (ferromagnetic in r²SCAN, unlike the real metal; the moments lower that metal by about 40 meV per Y atom), fcc Ag and fcc Al.", "Our list of phases has no other structure of this formula, so none was compared."], "values": {"formation_energy_eV_per_atom": -0.346, "energy_above_hull_meV_per_atom": 3, "cohesive_energy_eV_per_atom": 3.9, "band_gap_eV": 0.0, "states_at_fermi_level_per_eV_per_atom": 0.59, "unenhanced_sommerfeld_coefficient_mJ_per_K2_per_mol_of_atoms": 1.38, "density_g_per_cm3": 6.37, "volume_Å3_per_atom": 23.88, "magnetic_order": "none", "dimensions_of_bonding": 3, "is_polar": false, "nearest_neighbours_Å": {"Y–Ag": 3.07, "Y–Al": 3.15}, "neighbours": {"Y1": "6 Ag (2 at 3.07, 2 at 3.13 and 2 at 3.15 Å), 2 Al at 3.15 Å and 6 Y (1 at 3.61, 4 at 3.62 and 1 at 3.70 Å)", "Y2": "7 Ag at 3.12 to 3.22 Å, 1 Al at 3.15 Å and 6 Y at 3.60 to 3.66 Å", "Ag1": "8 Y (4 at 3.13 and 4 at 3.16 Å) and 4 Ag at 3.63 Å", "Ag2": "8 Y (2 at 3.12, 4 at 3.14 and 2 at 3.15 Å) and 6 Ag (2 at 3.58, 2 at 3.63 and 2 at 3.66 Å)", "Ag3": "8 Y (2 at 3.07, 4 at 3.14 and 2 at 3.22 Å), 2 Al at 3.54 Å and 2 Ag at 3.66 Å", "Al": "8 Y at 3.15 Å and 4 Ag at 3.54 Å"}, "lowest_mixture_of_other_formulas": [{"formula": "YAg", "space_group": "Pm-3m", "share_of_atoms": 0.833, "formation_energy_eV_per_atom": -0.323, "structure_is_from": "the Materials Project"}, {"formula": "YAl", "space_group": "Pbcm", "share_of_atoms": 0.167, "formation_energy_eV_per_atom": -0.479, "structure_is_by_analogy": true}], "energy_above_that_mixture_meV_per_atom": 3}, "structure": {"cell": {"a": 5.105, "b": 15.363, "c": 7.308}, "sites": [["Y", "4k", 0, 0, 0.247], ["Y", "8n", 0, 0.3326, 0.2503], ["Ag", "2b", 0.5, 0, 0], ["Ag", "4i", 0, 0.1682, 0], ["Ag", "4j", 0, 0.1596, 0.5], ["Al", "2c", 0.5, 0, 0.5]], "relaxed_in": "r²SCAN", "before_relaxation": {"source": "a calculated one from the Alexandria database", "space_group": "Cmmm", "cell": {"a": 5.138, "b": 15.427, "c": 7.336}, "sites": [["Y", "4k", 0, 0, 0.248], ["Y", "8n", 0, 0.3334, 0.2507], ["Ag", "2b", 0.5, 0, 0], ["Ag", "4i", 0, 0.1681, 0], ["Ag", "4j", 0, 0.1605, 0.5], ["Al", "2c", 0.5, 0, 0.5]]}}, "notes_on_the_results": {"notes": ["The relaxed crystal is itself among the listed phases, one from Alexandria.", "No lower state came from starting with parallel or opposed spins."]}, "run_times": {"relaxation_and_ground_state": ["The learned potential PET-MAD, first guess at the structure, which DFT may not use (12 atoms): 12 s on 4 vCPUs (AMD EPYC).", "r²SCAN single point, 2 runs (12 atoms): 13 s (144 k-points, light settings) and 22 s (48 k-points, spin-polarised) on 4 vCPUs (AMD EPYC).", "r²SCAN single point, 10 runs: from 8 s (12 atoms, 144 k-points, spin-polarised, light settings) to 21 s (24 atoms, 72 k-points, spin-polarised, light settings) on 16 vCPUs (AMD EPYC), summing to 2.0 min.", "r²SCAN relaxation, 2 runs (12 atoms): 12 s (144 k-points, 5 steps) and 21 s (320 k-points, 4 steps) on 16 vCPUs (AMD EPYC).", "r²SCAN single point with band energies (12 atoms, 160 k-points, bands at 152 k-points): 15 s on 16 vCPUs (AMD EPYC).", "Together these used 49 vCPU-minutes."]}}